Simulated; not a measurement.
{"formula": "KMo(SO4)2", "space_group": "P-3", "property": "magnetocrystalline anisotropy and orbital moments", "method": {"name": "r²SCAN with spin–orbit coupling, in the projected form, by second variation", "program": "dft", "known_error": "On insulators with first-row d³ or high-spin d⁵ ions in our tests, it missed the measured anisotropy by up to 0.35 meV per magnetic atom. On eight of those in the DFT code, second variation missed by up to 0.13 meV, which was half of that crystal's measured value, and gave the wrong sign for one with a tiny anisotropy. r²SCAN has no unique form for spins that can tilt. On 60 random magnets with small cells, in the DFT code but with older PAW data and coarser k-meshes, the spin–orbit part in its multicollinear form, which we trust less, differed from the projected form's by a median of 21%, and had the other sign for 6. In the projected form, second variation came within 10% of self-consistent runs for 56 of the 58 of those that had both."}, "notes": ["These values belong to the calculated collinear order, which may well not be the real one, and another order would have others.", "With 4d and 5d ions we have set three insulators against measurements, whose sizes are uncertain by a factor of two or three. For SrRu₂O₆ and NaOsO₃ r²SCAN gave the measured easy axis, but a smaller size, by up to about five times, or fifteen with canting left out. For (NH₄)₂ReF₆, with rubidium standing in for its ammonium, it gave about twice the size that a powder's susceptibility suggests, and the other sign.", "The anisotropy is for 0 K, and includes the dipolar energy. We haven't tested the orbital moments against measurements.", "The remaining notes are on the crystal's structure and ground state.", "The gap in r²SCAN+U may be too narrow, but a U on Mo or W can also open a gap in a crystal that is really a metal.", "r²SCAN+U can choose the wrong magnetic order, or give one to a crystal that really has none."], "caution": "Some of these results are doubtful; see the notes after them.", "structure": {"cell": {"a": 4.876, "c": 8.154}, "sites": [["K", "1a", 0, 0, 0], ["Mo", "1b", 0, 0, 0.5], ["S", "2d", "1/3", "2/3", 0.2771], ["O", "2d", "1/3", "2/3", 0.0995], ["O", "6g", 0.0603, 0.3672, 0.3395]], "relaxed_in": "r²SCAN+U (U = 2.7 eV on Mo)", "starting_structure": "a calculated one from the Alexandria database"}, "values": {"anisotropy_constant_MJ_per_m3": -0.28, "anisotropy_energy_meV_per_magnetic_atom": -0.29, "easy_plane_at_right_angles_to": "c", "direction_is_clear_of_the_known_error": false, "field_that_turns_it_out_of_the_plane_T": 3.3, "spin_magnetisation_T": 0.21, "orbital_moments_μB": {"spins along c": {"Mo": -0.063}, "spins along a": {"Mo": -0.07}}}, "ground_state": {"method": "r²SCAN+U", "program": "dft", "energy_above_hull_meV_per_atom": 0, "magnetic_order": "ferromagnetic", "kind_of_order_is_decided_in_this_method": false}, "notes_on_the_results": {"notes": ["Spin–orbit coupling is added to the collinear state by second variation. In r²SCAN the spin moments within atomic spheres are Mo 1.76 μB. This calculation leaves out the U, so its moments and gap differ from the ground state's. Without spin–orbit coupling, and on a rough k-mesh, the gap is about 2.6 eV.", "The spins come out lying in the plane at right angles to c. Along c they cost 0.290 meV per magnetic atom more, so K = −0.277 MJ/m³. In our tests on insulators semilocal functionals have missed by as much as this K, so which direction is easiest is in some doubt.", "In meV per magnetic atom, the energy along a less that along c is made of −0.276 from spin–orbit coupling in second variation and −0.014 from the dipolar fields between the atoms (without a sample's shape). Half the change in each element's spin–orbit energy is K +0.000, Mo −0.295, S +0.007, O +0.006. That splits what two elements cause together equally between them, and would add up to the first part if second order were exact.", "Orbital moments are means over a site's atoms, projected on orthogonalised (Löwdin) atomic orbitals, in second variation, and positive where parallel to the atom's spin.", "As a magnet it has no easy axis, and so no magnetic hardness.", "The dipolar part is summed over the spin density of the run without spin–orbit coupling. It leaves out each atom's field on itself, taking an atom to be all the points that lie nearest to it. With touching spheres as the atoms, it would be −0.019 meV per magnetic atom, in place of −0.014.", "In its projected form, r²SCAN sees the spin density only along the direction that is being tested, so a tilt of the spins away from that direction has no exchange field.", "The finest k-mesh has 600 points, with a smearing of 0.05 eV. The directions are compared by their free energies at that smearing. The PAW data and the cutoff, of 594 eV, are the defaults of the DFT code.", "The remaining notes are on the crystal's structure and ground state.", "The magnetic order is undecided, since the lowest states are too close to rank with confidence."]}, "run_times": {"this_property": ["r²SCAN single point (12 atoms, 75 k-points, spin-polarised): 15 s on 4 vCPUs (Intel Xeon).", "NumPy and SciPy, dipolar sum over the spin density: 10 s on 4 vCPUs (Intel Xeon).", "r²SCAN single point with force-theorem magnetic anisotropy, continued from the converged state (12 atoms, 75 k-points, 600-point k-mesh for the non-self-consistent bands, spin-polarised): 93 s on 4 vCPUs (Intel Xeon).", "Together these used 7.9 vCPU-minutes."]}}